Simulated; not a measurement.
{"material": "V on BP(001)", "family": "semiconductors under one contact", "design": {"semiconductor": "BP", "face": "(001)", "contact": "V"}, "name": "V on BP(001)", "semiconductor": "BP", "semiconductor_face": "(001)", "contact": "V", "contact_structure": "bcc", "contact_space_group": "Im-3m", "spin": "none, so any magnetic order is left out", "terminating_element": null, "segregated_element": null, "method": "Periodic cells of alternating semiconductor and contact, each with two interfaces and its own orientation of the contact, which takes the strain. The learned potential PET-MAD chose each cell's endings and arrangement. Our DFT code then relaxed all but the semiconductor's middle in r²SCAN (PAW, 480 eV). A barrier joins r²SCAN's Fermi level to the bulk's HSE06 band edges through the electrostatic potential in that middle, with spin–orbit coupling in the valence edge. It and the interface energy are means of the cell's two interfaces. The interface energy is against the bulk semiconductor and the strained contact, whose strain energy is the learned potential's, at the chemical potentials given, which are in the middle of any range that is left free, and against the pure element for any added atoms. That with no reservoir has each cell at the potentials that favour it least, of those that the two crystals allow. A relaxation has settled once its forces are under 0.12 eV/Å and the next step promises under 0.03 eV, or once they are under 0.35 eV/Å and two steps have gained under 0.03 eV.", "check_against_measurements": {"summary": "The calculated electron barriers were compared with 84 published values, for cleanly laid metals and a few silicides on 16 semiconductors, and their difference between two semiconductors under one contact was 0.42 eV off (root mean square), or 0.38 eV without two partly finished cases. Diamond, SiC, GaN and ZnO were then set aside, as their barriers had been 0.6 to 1.2 eV off in separate checks of changing the contact, and on the other eleven it was 0.30 eV off, against 0.58 eV for predicting none, with barriers that were 0.16 eV too low on average, and nearly 0.4 eV on ZnS, ZnTe and CdTe. The difference between two contacts on one III–V crystal was worse than predicting none, and so was that between two nitrides or other such compounds on Si or Ge. On Ge, counting a later comparison, six of the seven contacts that were calculated under 0.35 eV measure 0.49 to 0.60. The ordered alloys, InAs, GaSb, AlSb, AlP, BP, BAs, BeTe, CdSe, the polar faces of CdS, compound contacts on any of these but Si and Ge, hole barriers, interface energies and the effect of changing the face are unchecked.", "properties": {"electron barrier": {"bar": "missed, with an error in a change of 0.42 eV, against a bar of 0.40 and 1.50 for predicting no change, once two partly finished cases are counted", "least_change_taken_as_resolved": "0.45 eV"}}, "failed": {"a barrier's change between two contacts on one III–V crystal": "an error in a change of 0.22 eV, against a bar of 0.40 and 0.17 for predicting no change", "a barrier's change between two nitrides or other such compounds on Si or Ge": "an error in a change of 0.36 eV, against a bar of 0.40 and 0.26 for predicting no change"}}, "notes": ["every interface is clean and at 0 K; the search lets the outer 3 to 4 Å of each crystal mix, which for a reactive metal can take up most or all of the contact, as that may be only 11 Å thick", "the search is short and can miss the lowest arrangement, and the barriers have no image lowering or band bending", "the k-mesh is shifted to leave out the zone's centre, so states at a band's very edge aren't sampled; a negative barrier means that the Fermi level lies in the band, and its size is rough", "VASP supplied the band edges' small steps from the k-mesh to the true extrema, and the spin–orbit shift"], "caution": "Some of these results are doubtful; see the notes after them.", "electron_barrier_eV": 0.83, "hole_barrier_eV": 1.12, "hse06_band_gap_eV": 1.95, "interface_energy_J_per_m2": 0.57, "interface_energy_with_no_reservoir_J_per_m2": 0.97, "values_are": "means over the cells", "cells_without_a_result": 0, "barrier_standard_error_eV": 0.12, "barrier_standard_error_is": "from these cells' scatter", "chemical_potentials_against_the_elements_eV": {"B": -0.48, "P": -0.48, "V": 0.0}, "cells": [{"contact_face": "(310)", "contact_strains_percent": [1.3, -3.9], "area_angstrom2": 41.1, "formula": "B34P38V40", "electron_barrier_eV": 1.04, "hole_barrier_eV": 0.91, "interface_energy_J_per_m2": 0.51, "rough_electron_barriers_at_the_semiconductors_upper_and_lower_faces_from_the_field_in_its_middle_eV": [0.77, 1.31], "k_mesh": [4, 4, 1], "largest_force_eV_per_angstrom": 0.054, "relaxation_settled": true, "thickest_mixed_layer_angstrom": 1.2, "contact_atoms": 40, "contact_atoms_over_3.6_angstrom_from_the_semiconductors": 21, "structure_from_the_learned_potential": {"lattice_angstrom": [[6.409, 0.0, 0.0], [0.0, 6.409, 0.0], [1.264, -2.024, 33.548]], "species": ["V", "V", "V", "V", "V", "V", "V", "V", "V", "V", "V", "P", "P", "P", "V", "B", "B", "B", "P", "P", "P", "P", "B", "B", "B", "B", "P", "P", "P", "P", "B", "B", "B", "B", "P", "P", "P", "P", "B", "B", "B", "B", "P", "P", "P", "P", "B", "B", "B", "B", "P", "P", "P", "P", "B", "B", "B", "B", "P", "P", "P", "P", "B", "B", "B", "B", "P", "P", "P", "P", "B", "B", "B", "B", "P", "P", "P", "P", "B", "B", "B", "V", "V", "P", "P", "P", "V", "V", "V", "V", "V", "V", "V", "V", "V", "V", "V", "V", "V", "V", "V", "V", "V", "V", "V", "V", "V", "V", "V", "V", "V", "V"], "cartesian_positions_angstrom": [[1.244, 0.948, -13.761], [5.514, 3.068, -13.735], [3.344, 5.245, -13.695], [3.202, 2.908, -12.79], [1.05, 5.065, -12.726], [5.332, 0.764, -12.693], [0.855, 2.635, -11.939], [5.09, 4.85, -11.847], [2.908, 0.543, -11.749], [4.994, 2.594, -10.754], [2.774, 4.698, -10.656], [2.632, 2.413, -10.488], [0.379, 4.251, -10.395], [4.668, 0.152, -10.286], [0.548, 0.136, -10.002], [3.093, 0.007, -9.095], [3.685, 3.138, -8.96], [5.889, 3.249, -8.86], [0.028, 1.592, -8.022], [3.196, 4.791, -7.973], [6.363, 4.912, -7.962], [3.238, 1.552, -7.881], [1.576, 4.777, -6.838], [1.6, 1.634, -6.809], [4.857, 1.54, -6.792], [4.795, 4.869, -6.785], [1.596, -0.001, -5.697], [1.599, 3.207, -5.667], [4.808, 0.004, -5.627], [4.818, 3.201, -5.699], [3.212, 3.207, -4.542], [3.194, 0.003, -4.529], [6.409, 3.208, -4.536], [6.417, -0.007, -4.526], [3.205, 4.807, -3.399], [3.205, 1.602, -3.399], [6.409, 4.807, -3.399], [6.409, 1.602, -3.399], [4.807, 1.602, -2.266], [4.807, 4.807, -2.266], [1.602, 1.602, -2.266], [1.602, 4.807, -2.266], [4.807, 3.205, -1.133], [4.807, 0.0, -1.133], [1.602, 3.205, -1.133], [1.602, 0.0, -1.133], [0.0, 0.0, 0.0], [0.0, 3.205, 0.0], [3.205, 0.0, 0.0], [3.205, 3.205, 0.0], [0.0, 1.602, 1.133], [0.0, 4.807, 1.133], [3.205, 1.602, 1.133], [3.205, 4.807, 1.133], [1.602, 4.807, 2.266], [1.602, 1.602, 2.266], [4.807, 4.807, 2.266], [4.807, 1.602, 2.266], [1.602, 0.0, 3.399], [1.602, 3.205, 3.399], [4.807, 0.0, 3.399], [4.807, 3.205, 3.399], [3.201, 3.209, 4.535], [3.203, 0.001, 4.543], [-0.006, 3.209, 4.536], [0.01, -0.01, 4.523], [3.199, 4.802, 5.679], [3.176, 1.615, 5.676], [0.018, 4.812, 5.683], [0.012, 1.588, 5.639], [4.811, 1.596, 6.75], [4.8, 4.82, 6.792], [1.566, 1.606, 6.824], [1.617, 4.795, 6.84], [5.027, 3.164, 7.819], [1.52, 6.407, 7.942], [4.722, 0.057, 7.938], [1.654, 3.182, 8.033], [3.097, 6.408, 9.044], [6.277, 6.229, 9.053], [0.071, 3.578, 9.081], [4.497, 4.571, 9.407], [1.887, 2.883, 10.496], [2.466, 5.221, 10.553], [0.267, 0.915, 10.606], [4.216, 2.774, 10.778], [4.267, 0.5, 10.906], [0.071, 4.898, 10.915], [6.155, 2.602, 12.081], [1.967, 0.483, 12.106], [4.068, 4.683, 12.153], [5.996, 0.268, 12.972], [1.711, 4.518, 12.986], [3.793, 2.351, 13.08], [5.823, 4.342, 13.967], [1.486, 2.22, 13.987], [3.676, 0.06, 13.99], [5.604, 2.005, 14.971], [1.327, 6.289, 14.943], [3.448, 4.154, 14.953], [5.41, 6.09, 15.921], [1.125, 3.963, 15.931], [3.264, 1.823, 15.933], [5.212, 3.775, 16.911], [0.941, 1.639, 16.906], [3.084, 5.908, 16.901], [5.034, 1.45, 17.882], [0.749, 5.723, 17.869], [2.889, 3.592, 17.884], [4.847, 5.526, 18.86], [0.558, 3.409, 18.883], [2.7, 1.271, 18.836]]}, "structure_relaxed_in_r2scan": {"lattice_angstrom": [[6.409, 0.0, 0.0], [0.0, 6.409, 0.0], [1.461, -1.905, 33.445]], "species": ["V", "V", "V", "V", "V", "V", "V", "V", "V", "V", "V", "P", "P", "P", "V", "B", "B", "B", "P", "P", "P", "P", "B", "B", "B", "B", "P", "P", "P", "P", "B", "B", "B", "B", "P", "P", "P", "P", "B", "B", "B", "B", "P", "P", "P", "P", "B", "B", "B", "B", "P", "P", "P", "P", "B", "B", "B", "B", "P", "P", "P", "P", "B", "B", "B", "B", "P", "P", "P", "P", "B", "B", "B", "B", "P", "P", "P", "P", "B", "B", "B", "V", "V", "P", "P", "P", "V", "V", "V", "V", "V", "V", "V", "V", "V", "V", "V", "V", "V", "V", "V", "V", "V", "V", "V", "V", "V", "V", "V", "V", "V", "V"], "cartesian_positions_angstrom": [[1.243, 0.924, -13.766], [5.503, 3.04, -13.718], [3.34, 5.235, -13.667], [3.235, 2.907, -12.769], [1.082, 5.075, -12.715], [5.348, 0.747, -12.674], [0.879, 2.61, -11.97], [5.134, 4.848, -11.85], [2.947, 0.524, -11.712], [5.024, 2.602, -10.763], [2.802, 4.677, -10.645], [2.66, 2.406, -10.469], [0.412, 4.228, -10.393], [4.722, 0.139, -10.261], [0.571, 0.095, -10.005], [3.085, 0.021, -9.142], [3.765, 3.118, -8.944], [5.795, 3.242, -8.831], [0.018, 1.587, -8.035], [3.206, 4.788, -7.985], [6.365, 4.907, -7.969], [3.235, 1.536, -7.886], [1.58, 4.773, -6.852], [1.599, 1.633, -6.822], [4.854, 1.525, -6.794], [4.792, 4.878, -6.787], [1.596, -0.004, -5.705], [1.601, 3.205, -5.674], [4.805, 0.0, -5.616], [4.817, 3.199, -5.705], [3.214, 3.206, -4.546], [3.188, 0.004, -4.528], [6.407, 3.208, -4.542], [6.421, -0.008, -4.527], [3.205, 4.807, -3.399], [3.205, 1.602, -3.399], [6.409, 4.807, -3.399], [6.409, 1.602, -3.399], [4.807, 1.602, -2.266], [4.807, 4.807, -2.266], [1.602, 1.602, -2.266], [1.602, 4.807, -2.266], [4.807, 3.205, -1.133], [4.807, 0.0, -1.133], [1.602, 3.205, -1.133], [1.602, 0.0, -1.133], [0.0, 0.0, 0.0], [0.0, 3.205, 0.0], [3.205, 0.0, 0.0], [3.205, 3.205, 0.0], [0.0, 1.602, 1.133], [0.0, 4.807, 1.133], [3.205, 1.602, 1.133], [3.205, 4.807, 1.133], [1.602, 4.807, 2.266], [1.602, 1.602, 2.266], [4.807, 4.807, 2.266], [4.807, 1.602, 2.266], [1.602, 0.0, 3.399], [1.602, 3.205, 3.399], [4.807, 0.0, 3.399], [4.807, 3.205, 3.399], [3.199, 3.213, 4.536], [3.201, 0.004, 4.546], [-0.005, 3.211, 4.538], [0.011, -0.008, 4.526], [3.199, 4.804, 5.684], [3.18, 1.619, 5.678], [0.024, 4.814, 5.685], [0.013, 1.59, 5.644], [4.817, 1.599, 6.753], [4.809, 4.823, 6.789], [1.568, 1.599, 6.83], [1.618, 4.78, 6.853], [4.984, 3.186, 7.82], [1.547, 6.399, 7.946], [4.735, 0.077, 7.963], [1.642, 3.155, 8.049], [3.13, 6.399, 9.041], [6.313, 6.277, 9.045], [0.057, 3.581, 9.111], [4.51, 4.512, 9.491], [1.81, 2.96, 10.52], [2.42, 5.273, 10.558], [0.249, 0.982, 10.574], [4.07, 2.69, 10.736], [4.235, 0.474, 10.912], [0.086, 4.967, 10.889], [6.032, 2.658, 12.009], [1.911, 0.491, 12.131], [3.989, 4.659, 12.145], [5.92, 0.272, 12.926], [1.632, 4.515, 12.977], [3.716, 2.352, 13.064], [5.766, 4.357, 13.921], [1.412, 2.248, 13.988], [3.62, 0.056, 13.985], [5.589, 2.032, 14.919], [1.277, 6.317, 14.861], [3.425, 4.184, 14.902], [5.416, 6.134, 15.858], [1.128, 4.007, 15.875], [3.281, 1.879, 15.903], [5.28, 3.854, 16.872], [1.0, 1.685, 16.858], [3.142, 5.964, 16.825], [5.159, 1.524, 17.83], [0.832, 5.785, 17.791], [3.021, 3.673, 17.829], [5.005, 5.62, 18.81], [0.71, 3.511, 18.821], [2.867, 1.351, 18.774]]}}, {"contact_face": "(110)", "contact_strains_percent": [5.3, -6.9], "area_angstrom2": 61.6, "formula": "B54P61V72", "electron_barrier_eV": 0.82, "hole_barrier_eV": 1.12, "interface_energy_J_per_m2": 0.48, "rough_electron_barriers_at_the_semiconductors_upper_and_lower_faces_from_the_field_in_its_middle_eV": [0.68, 0.96], "k_mesh": [4, 4, 1], "largest_force_eV_per_angstrom": 0.075, "relaxation_settled": true, "thickest_mixed_layer_angstrom": 2.3, "contact_atoms": 72, "contact_atoms_over_3.6_angstrom_from_the_semiconductors": 46, "structure_from_the_learned_potential": {"lattice_angstrom": [[-6.409, 0.0, 0.0], [-3.205, -9.614, 0.0], [4.596, 4.303, 37.49]], "species": ["V", "V", "V", "V", "V", "V", "V", "V", "V", "V", "P", "V", "V", "V", "V", "V", "V", "V", "V", "V", "V", "P", "P", "P", "P", "P", "P", "B", "B", "B", "B", "B", "B", "P", "P", "P", "P", "P", "P", "B", "B", "B", "B", "B", "B", "P", "P", "P", "P", "P", "P", "B", "B", "B", "B", "B", "B", "P", "P", "P", "P", "P", "P", "B", "B", "B", "B", "B", "B", "P", "P", "P", "P", "P", "P", "B", "B", "B", "B", "B", "B", "P", "P", "P", "P", "P", "P", "B", "B", "B", "B", "B", "B", "P", "P", "P", "P", "P", "P", "B", "B", "B", "B", "B", "B", "P", "P", "P", "P", "P", "P", "B", "B", "B", "B", "B", "B", "P", "P", "P", "P", "P", "P", "B", "B", "B", "B", "B", "B", "P", "P", "P", "V", "V", "P", "P", "P", "V", "V", "V", "V", "V", "V", "V", "V", "V", "V", "V", "V", "V", "V", "V", "V", "V", "V", "V", "V", "V", "V", "V", "V", "V", "V", "V", "V", "V", "V", "V", "V", "V", "V", "V", "V", "V", "V", "V", "V", "V", "V", "V", "V", "V", "V", "V", "V", "V", "V"], "cartesian_positions_angstrom": [[-5.912, -4.354, -14.523], [-6.328, -1.314, -14.472], [-3.612, -5.238, -14.413], [-4.043, -2.34, -14.423], [-1.757, -3.274, -14.405], [-7.802, -6.21, -14.337], [-7.567, -9.106, -14.311], [-3.366, -8.105, -14.297], [-5.594, -7.163, -14.307], [-2.142, -0.394, -14.3], [-6.188, -2.884, -12.715], [-3.885, -3.719, -12.422], [-3.429, -6.643, -12.28], [-6.433, -0.02, -12.208], [-5.682, -5.551, -12.224], [-7.686, -7.814, -12.156], [-1.88, -1.789, -12.161], [-7.95, -4.662, -12.14], [-5.359, -8.436, -12.072], [-4.272, -1.167, -12.112], [-3.373, -4.868, -10.391], [-7.956, -6.39, -10.343], [-4.898, -6.706, -10.268], [-1.614, -0.208, -10.255], [-7.978, -9.422, -10.267], [-4.731, -2.948, -10.255], [-1.586, -3.134, -10.219], [0.012, -0.009, -9.121], [-6.372, -3.163, -9.119], [-3.199, -0.003, -9.078], [-6.434, -6.435, -9.067], [-3.214, -6.483, -9.069], [-3.173, -3.145, -9.033], [-6.384, -4.795, -7.999], [-6.383, -1.589, -7.952], [-3.213, -8.046, -7.954], [-6.416, -8.024, -7.931], [-3.205, -1.579, -7.906], [-3.224, -4.81, -7.904], [-7.98, -4.808, -6.832], [-8.016, -8.03, -6.804], [-4.813, -8.006, -6.804], [-1.58, -1.585, -6.805], [-4.831, -4.808, -6.798], [-4.81, -1.601, -6.786], [-1.593, -3.201, -5.682], [-4.802, -9.607, -5.665], [-4.812, -3.205, -5.663], [-8.015, -9.616, -5.657], [-8.008, -6.413, -5.684], [-4.81, -6.41, -5.668], [-6.41, -6.412, -4.536], [-6.41, -3.205, -4.532], [-3.203, -6.406, -4.539], [-3.2, -3.206, -4.54], [-6.407, -9.612, -4.532], [-3.205, -9.612, -4.527], [-6.409, -4.807, -3.399], [-6.409, -1.602, -3.399], [-3.205, -4.807, -3.399], [-3.205, -1.602, -3.399], [-6.409, -8.012, -3.399], [-3.205, -8.012, -3.399], [-4.807, -8.012, -2.266], [-4.807, -4.807, -2.266], [-8.012, -8.012, -2.266], [-1.602, -4.807, -2.266], [-1.602, -1.602, -2.266], [-4.807, -1.602, -2.266], [-4.807, -6.409, -1.133], [-4.807, -3.205, -1.133], [-8.012, -6.409, -1.133], [-1.602, -3.205, -1.133], [-1.602, 0.0, -1.133], [-4.807, 0.0, -1.133], [0.0, 0.0, 0.0], [-3.205, -6.409, 0.0], [-3.205, 0.0, 0.0], [-6.409, -6.409, 0.0], [-6.409, -3.205, 0.0], [-3.205, -3.205, 0.0], [-3.205, -8.012, 1.133], [-3.205, -4.807, 1.133], [-6.409, -8.012, 1.133], [-6.409, -4.807, 1.133], [-6.409, -1.602, 1.133], [-3.205, -1.602, 1.133], [-4.807, -1.602, 2.266], [-8.012, -8.012, 2.266], [-1.602, -1.602, 2.266], [-4.807, -8.012, 2.266], [-4.807, -4.807, 2.266], [-1.602, -4.807, 2.266], [-8.012, -9.614, 3.399], [-8.012, -6.409, 3.399], [-4.807, -9.614, 3.399], [-4.807, -6.409, 3.399], [-4.807, -3.205, 3.399], [-1.602, -3.205, 3.399], [-3.207, -3.21, 4.535], [-3.204, 0.008, 4.534], [-6.409, -3.21, 4.536], [-0.0, 0.003, 4.535], [-3.204, -6.411, 4.531], [-6.409, -6.408, 4.535], [-3.209, -1.6, 5.657], [-6.407, -8.001, 5.675], [-6.412, -1.605, 5.662], [-3.203, -8.009, 5.669], [-3.207, -4.819, 5.672], [-6.413, -4.811, 5.678], [-4.807, -1.598, 6.789], [-1.611, -1.609, 6.798], [-4.807, -4.832, 6.809], [-8.013, -7.983, 6.806], [-4.801, -7.993, 6.812], [-8.019, -4.826, 6.82], [-4.784, -3.205, 7.914], [-1.608, -0.009, 7.909], [-8.012, -9.6, 7.921], [-1.607, -3.206, 7.93], [-4.822, -6.426, 7.979], [-8.021, -6.403, 7.982], [-6.305, -3.226, 9.053], [-6.43, -6.442, 9.101], [-9.527, -9.564, 9.096], [-6.498, -9.552, 9.071], [-3.215, -6.386, 9.107], [-3.292, -3.223, 9.121], [-6.212, -1.54, 10.286], [-6.3, -4.9, 10.301], [-3.289, -7.941, 10.29], [-1.664, -0.122, 10.305], [-1.48, -3.19, 10.365], [-6.494, -8.023, 10.363], [-3.332, -4.817, 10.34], [-3.335, -1.798, 10.581], [-4.785, -8.119, 12.228], [-8.923, -9.127, 12.208], [-4.928, -5.214, 12.263], [-5.263, -2.345, 12.265], [-2.812, -6.319, 12.25], [-1.231, -1.502, 12.325], [-7.235, -4.395, 12.432], [-7.01, -7.082, 12.442], [-3.089, -3.422, 12.438], [-3.467, -0.337, 12.449], [-2.661, -7.688, 14.409], [-5.519, -0.942, 14.425], [-4.86, -6.706, 14.434], [-4.556, -9.593, 14.436], [-5.168, -3.815, 14.48], [-2.95, -4.82, 14.494], [-6.807, -8.608, 14.479], [-1.017, -2.848, 14.5], [-3.276, -1.895, 14.5], [-7.1, -5.735, 14.536], [-7.269, -4.301, 16.657], [-5.025, -5.255, 16.641], [-2.796, -6.233, 16.624], [-6.956, -7.189, 16.625], [-4.708, -8.139, 16.603], [-8.889, -9.111, 16.6], [-3.431, -0.457, 16.621], [-1.184, -1.414, 16.629], [-5.351, -2.372, 16.639], [-3.111, -3.344, 16.652], [-7.119, -5.738, 18.803], [-4.872, -6.697, 18.779], [-2.631, -7.656, 18.776], [-6.797, -8.621, 18.764], [-4.55, -9.584, 18.761], [-5.507, -0.928, 18.785], [-3.27, -1.898, 18.792], [-1.026, -2.86, 18.81], [-5.189, -3.813, 18.819], [-2.95, -4.777, 18.814], [-6.966, -7.172, 20.95], [-4.716, -8.134, 20.901], [-8.867, -9.096, 20.922], [-3.407, -0.449, 20.933], [-1.17, -1.453, 20.918], [-5.326, -2.371, 20.984], [-3.102, -3.332, 20.992], [-7.286, -4.301, 21.01], [-5.048, -5.225, 20.956], [-2.804, -6.201, 20.975]]}, "structure_relaxed_in_r2scan": {"lattice_angstrom": [[-6.409, 0.0, 0.0], [-3.205, -9.614, 0.0], [4.661, 4.354, 37.422]], "species": ["V", "V", "V", "V", "V", "V", "V", "V", "V", "V", "P", "V", "V", "V", "V", "V", "V", "V", "V", "V", "V", "P", "P", "P", "P", "P", "P", "B", "B", "B", "B", "B", "B", "P", "P", "P", "P", "P", "P", "B", "B", "B", "B", "B", "B", "P", "P", "P", "P", "P", "P", "B", "B", "B", "B", "B", "B", "P", "P", "P", "P", "P", "P", "B", "B", "B", "B", "B", "B", "P", "P", "P", "P", "P", "P", "B", "B", "B", "B", "B", "B", "P", "P", "P", "P", "P", "P", "B", "B", "B", "B", "B", "B", "P", "P", "P", "P", "P", "P", "B", "B", "B", "B", "B", "B", "P", "P", "P", "P", "P", "P", "B", "B", "B", "B", "B", "B", "P", "P", "P", "P", "P", "P", "B", "B", "B", "B", "B", "B", "P", "P", "P", "V", "V", "P", "P", "P", "V", "V", "V", "V", "V", "V", "V", "V", "V", "V", "V", "V", "V", "V", "V", "V", "V", "V", "V", "V", "V", "V", "V", "V", "V", "V", "V", "V", "V", "V", "V", "V", "V", "V", "V", "V", "V", "V", "V", "V", "V", "V", "V", "V", "V", "V", "V", "V", "V", "V"], "cartesian_positions_angstrom": [[-5.977, -4.37, -14.511], [-6.394, -1.311, -14.499], [-3.676, -5.258, -14.4], [-4.11, -2.358, -14.394], [-1.808, -3.271, -14.386], [-7.857, -6.233, -14.347], [-7.614, -9.122, -14.344], [-3.434, -8.129, -14.28], [-5.671, -7.174, -14.299], [-2.214, -0.409, -14.294], [-6.237, -2.879, -12.715], [-3.963, -3.761, -12.43], [-3.478, -6.66, -12.29], [-6.494, 0.032, -12.201], [-5.759, -5.637, -12.217], [-7.73, -7.784, -12.192], [-1.939, -1.794, -12.162], [-8.005, -4.662, -12.153], [-5.402, -8.475, -12.045], [-4.321, -1.168, -12.159], [-3.396, -4.902, -10.413], [-7.863, -6.341, -10.388], [-4.894, -6.746, -10.244], [-1.622, -0.239, -10.238], [-7.977, -9.435, -10.286], [-4.73, -2.929, -10.272], [-1.596, -3.143, -10.232], [0.015, -0.014, -9.13], [-6.369, -3.169, -9.141], [-3.206, 0.002, -9.074], [-6.426, -6.434, -9.05], [-3.211, -6.466, -9.049], [-3.193, -3.155, -9.032], [-6.376, -4.79, -7.992], [-6.376, -1.598, -7.963], [-3.203, -8.049, -7.962], [-6.413, -8.023, -7.923], [-3.204, -1.582, -7.913], [-3.224, -4.816, -7.898], [-7.982, -4.804, -6.832], [-8.015, -8.034, -6.802], [-4.803, -8.004, -6.805], [-1.58, -1.582, -6.813], [-4.823, -4.801, -6.791], [-4.805, -1.606, -6.79], [-1.594, -3.198, -5.685], [-4.796, -9.607, -5.669], [-4.809, -3.203, -5.661], [-8.013, -9.62, -5.66], [-8.006, -6.411, -5.686], [-4.808, -6.407, -5.669], [-6.41, -6.412, -4.535], [-6.41, -3.204, -4.532], [-3.201, -6.405, -4.539], [-3.199, -3.205, -4.538], [-6.405, -9.612, -4.533], [-3.202, -9.614, -4.526], [-6.409, -4.807, -3.399], [-6.409, -1.602, -3.399], [-3.205, -4.807, -3.399], [-3.205, -1.602, -3.399], [-6.409, -8.012, -3.399], [-3.205, -8.012, -3.399], [-4.807, -8.012, -2.266], [-4.807, -4.807, -2.266], [-8.012, -8.012, -2.266], [-1.602, -4.807, -2.266], [-1.602, -1.602, -2.266], [-4.807, -1.602, -2.266], [-4.807, -6.409, -1.133], [-4.807, -3.205, -1.133], [-8.012, -6.409, -1.133], [-1.602, -3.205, -1.133], [-1.602, 0.0, -1.133], [-4.807, 0.0, -1.133], [0.0, 0.0, 0.0], [-3.205, -6.409, 0.0], [-3.205, 0.0, 0.0], [-6.409, -6.409, 0.0], [-6.409, -3.205, 0.0], [-3.205, -3.205, 0.0], [-3.205, -8.012, 1.133], [-3.205, -4.807, 1.133], [-6.409, -8.012, 1.133], [-6.409, -4.807, 1.133], [-6.409, -1.602, 1.133], [-3.205, -1.602, 1.133], [-4.807, -1.602, 2.266], [-8.012, -8.012, 2.266], [-1.602, -1.602, 2.266], [-4.807, -8.012, 2.266], [-4.807, -4.807, 2.266], [-1.602, -4.807, 2.266], [-8.012, -9.614, 3.399], [-8.012, -6.409, 3.399], [-4.807, -9.614, 3.399], [-4.807, -6.409, 3.399], [-4.807, -3.205, 3.399], [-1.602, -3.205, 3.399], [-3.209, -3.214, 4.536], [-3.206, 0.001, 4.537], [-6.409, -3.211, 4.539], [-0.002, -0.003, 4.538], [-3.205, -6.418, 4.535], [-6.408, -6.411, 4.536], [-3.214, -1.608, 5.662], [-6.412, -8.008, 5.676], [-6.413, -1.608, 5.67], [-3.208, -8.018, 5.678], [-3.206, -4.823, 5.673], [-6.408, -4.814, 5.678], [-4.809, -1.603, 6.805], [-1.619, -1.62, 6.801], [-4.802, -4.833, 6.816], [-8.014, -7.999, 6.812], [-4.81, -8.011, 6.82], [-8.015, -4.835, 6.812], [-4.783, -3.211, 7.928], [-1.642, -0.027, 7.912], [-8.021, -9.605, 7.938], [-1.598, -3.225, 7.918], [-4.822, -6.429, 7.976], [-8.023, -6.414, 7.974], [-6.337, -3.233, 9.016], [-6.435, -6.46, 9.105], [-9.574, -9.599, 9.056], [-6.511, -9.631, 9.113], [-3.212, -6.392, 9.111], [-3.251, -3.244, 9.11], [-6.196, -1.563, 10.239], [-6.332, -4.929, 10.303], [-3.276, -7.922, 10.3], [-1.633, -0.115, 10.352], [-1.484, -3.16, 10.387], [-6.476, -8.016, 10.366], [-3.406, -4.821, 10.318], [-3.398, -1.748, 10.54], [-4.755, -8.064, 12.249], [-8.886, -9.062, 12.222], [-4.933, -5.141, 12.271], [-5.229, -2.274, 12.277], [-2.822, -6.253, 12.257], [-1.178, -1.456, 12.338], [-7.228, -4.352, 12.444], [-6.956, -7.036, 12.438], [-3.053, -3.388, 12.436], [-3.378, -0.331, 12.515], [-2.625, -7.64, 14.408], [-5.48, -0.888, 14.421], [-4.826, -6.659, 14.455], [-4.513, -9.549, 14.475], [-5.146, -3.755, 14.482], [-2.948, -4.756, 14.488], [-6.777, -8.553, 14.486], [-0.994, -2.801, 14.489], [-3.252, -1.838, 14.542], [-7.089, -5.691, 14.524], [-7.261, -4.264, 16.645], [-5.002, -5.21, 16.631], [-2.774, -6.188, 16.596], [-6.936, -7.147, 16.599], [-4.684, -8.105, 16.621], [-8.867, -9.075, 16.578], [-3.405, -0.404, 16.636], [-1.157, -1.377, 16.613], [-5.322, -2.347, 16.653], [-3.09, -3.282, 16.62], [-7.113, -5.697, 18.787], [-4.854, -6.671, 18.739], [-2.614, -7.636, 18.766], [-6.793, -8.577, 18.748], [-4.529, -9.549, 18.742], [-5.484, -0.899, 18.769], [-3.26, -1.85, 18.778], [-1.003, -2.817, 18.772], [-5.166, -3.791, 18.808], [-2.933, -4.751, 18.763], [-6.964, -7.134, 20.908], [-4.708, -8.098, 20.849], [-8.844, -9.088, 20.903], [-3.394, -0.394, 20.916], [-1.174, -1.415, 20.868], [-5.302, -2.333, 20.956], [-3.09, -3.314, 20.911], [-7.286, -4.251, 20.966], [-5.039, -5.202, 20.881], [-2.787, -6.187, 20.932]]}}, {"contact_face": "(110)", "contact_strains_percent": [1.9, -3.9], "area_angstrom2": 61.6, "formula": "B54P60V74", "electron_barrier_eV": 0.63, "hole_barrier_eV": 1.32, "interface_energy_J_per_m2": 0.72, "rough_electron_barriers_at_the_semiconductors_upper_and_lower_faces_from_the_field_in_its_middle_eV": [0.72, 0.54], "k_mesh": [4, 4, 1], "largest_force_eV_per_angstrom": 0.051, "relaxation_settled": true, "thickest_mixed_layer_angstrom": 0.0, "contact_atoms": 74, "contact_atoms_over_3.6_angstrom_from_the_semiconductors": 50, "structure_from_the_learned_potential": {"lattice_angstrom": [[3.205, 6.409, 0.0], [-6.409, 6.409, 0.0], [-1.79, 0.652, 37.546]], "species": ["V", "V", "V", "V", "V", "V", "V", "V", "V", "V", "V", "V", "V", "V", "V", "V", "V", "V", "V", "V", "P", "P", "V", "V", "P", "P", "P", "P", "B", "B", "B", "B", "B", "B", "P", "P", "P", "P", "P", "P", "B", "B", "B", "B", "B", "B", "P", "P", "P", "P", "P", "P", "B", "B", "B", "B", "B", "B", "P", "P", "P", "P", "P", "P", "B", "B", "B", "B", "B", "B", "P", "P", "P", "P", "P", "P", "B", "B", "B", "B", "B", "B", "P", "P", "P", "P", "P", "P", "B", "B", "B", "B", "B", "B", "P", "P", "P", "P", "P", "P", "B", "B", "B", "B", "B", "B", "P", "P", "P", "P", "P", "P", "B", "B", "B", "B", "B", "B", "P", "P", "P", "P", "P", "P", "B", "B", "B", "B", "B", "B", "P", "P", "P", "P", "P", "P", "V", "V", "V", "V", "V", "V", "V", "V", "V", "V", "V", "V", "V", "V", "V", "V", "V", "V", "V", "V", "V", "V", "V", "V", "V", "V", "V", "V", "V", "V", "V", "V", "V", "V", "V", "V", "V", "V", "V", "V", "V", "V", "V", "V", "V", "V", "V", "V", "V", "V", "V", "V"], "cartesian_positions_angstrom": [[-3.648, 7.393, -14.521], [0.44, 2.227, -14.517], [-3.081, 12.496, -14.482], [-3.333, 9.945, -14.48], [-4.004, 4.849, -14.448], [0.796, 4.773, -14.445], [1.095, 7.364, -14.424], [-1.102, 8.668, -14.426], [-1.427, 6.074, -14.404], [-1.781, 3.548, -14.403], [-4.666, 9.21, -12.48], [-4.945, 6.812, -12.477], [-0.081, 6.655, -12.307], [0.089, 9.376, -12.307], [-0.956, 1.588, -12.294], [-2.243, 8.031, -12.295], [-2.707, 5.482, -12.269], [-0.494, 4.138, -12.262], [2.048, 5.302, -12.247], [-2.047, 10.722, -12.251], [-1.596, 6.428, -10.364], [-1.604, 3.186, -10.361], [-3.513, 7.969, -10.344], [0.314, 1.644, -10.339], [1.612, 6.526, -10.305], [-1.609, 9.505, -10.302], [-4.851, 6.015, -10.284], [1.657, 3.6, -10.286], [0.001, 9.559, -9.144], [0.004, 6.465, -9.143], [-3.192, 6.276, -9.117], [-0.006, 3.344, -9.123], [-3.228, 12.755, -9.055], [-3.174, 9.677, -9.053], [0.001, 8.012, -7.981], [-3.186, 4.748, -7.965], [-0.013, 4.869, -7.965], [-3.241, 7.999, -7.913], [0.038, 1.615, -7.912], [-3.203, 11.217, -7.899], [-1.593, 8.01, -6.829], [1.595, 8.015, -6.83], [-1.6, 4.809, -6.814], [1.587, 4.806, -6.802], [-4.788, 4.809, -6.802], [-4.806, 8.013, -6.765], [-1.598, 3.206, -5.679], [-1.605, 6.41, -5.678], [-1.6, 9.609, -5.674], [-4.8, 6.4, -5.654], [1.597, 3.214, -5.654], [1.603, 6.414, -5.675], [3.204, 6.407, -4.533], [-0.004, 3.204, -4.53], [-0.001, 6.411, -4.539], [0.004, 9.613, -4.539], [-3.199, 6.411, -4.529], [-3.202, 9.617, -4.533], [0.0, 1.602, -3.399], [0.0, 4.807, -3.399], [0.0, 8.012, -3.399], [-3.205, 4.807, -3.399], [-3.205, 8.012, -3.399], [-3.205, 11.216, -3.399], [-1.602, 11.216, -2.266], [-4.807, 8.012, -2.266], [1.602, 4.807, -2.266], [1.602, 8.012, -2.266], [-1.602, 4.807, -2.266], [-1.602, 8.012, -2.266], [-4.807, 6.409, -1.133], [1.602, 3.205, -1.133], [1.602, 6.409, -1.133], [-1.602, 3.205, -1.133], [-1.602, 6.409, -1.133], [-1.602, 9.614, -1.133], [0.0, 9.614, 0.0], [-3.205, 6.409, 0.0], [-3.205, 9.614, 0.0], [3.205, 6.409, 0.0], [0.0, 3.205, 0.0], [0.0, 6.409, 0.0], [-3.205, 4.807, 1.133], [-3.205, 8.012, 1.133], [-3.205, 11.216, 1.133], [0.0, 1.602, 1.133], [0.0, 4.807, 1.133], [0.0, 8.012, 1.133], [1.602, 8.012, 2.266], [-1.602, 4.807, 2.266], [-1.602, 8.012, 2.266], [-1.602, 11.216, 2.266], [-4.807, 8.012, 2.266], [1.602, 4.807, 2.266], [-1.602, 3.205, 3.399], [-1.602, 6.409, 3.399], [-1.602, 9.614, 3.399], [-4.807, 6.409, 3.399], [1.602, 3.205, 3.399], [1.602, 6.409, 3.399], [3.204, 6.414, 4.534], [-0.0, 3.207, 4.537], [0.001, 6.402, 4.537], [0.002, 9.609, 4.532], [-3.204, 6.408, 4.533], [-3.207, 9.618, 4.532], [0.0, 1.608, 5.67], [0.001, 4.803, 5.683], [-0.003, 8.003, 5.664], [-3.2, 4.802, 5.665], [-3.21, 8.015, 5.664], [-3.209, 11.22, 5.668], [-4.805, 4.807, 6.78], [-1.603, 7.997, 6.791], [-4.814, 8.032, 6.804], [1.6, 8.005, 6.809], [-1.603, 4.797, 6.823], [1.605, 4.815, 6.828], [-1.623, 9.604, 7.899], [-4.79, 6.415, 7.899], [-1.627, 6.392, 7.944], [-1.603, 3.172, 7.958], [1.6, 6.432, 7.968], [-4.784, 9.641, 7.972], [-3.234, 6.404, 9.06], [-3.171, 9.605, 9.08], [-0.117, 9.607, 9.099], [-6.281, 6.403, 9.108], [-0.097, 6.412, 9.116], [0.082, 3.228, 9.13], [-3.168, 7.99, 10.213], [-3.325, 4.822, 10.243], [-3.074, 11.179, 10.27], [0.388, 1.638, 10.382], [-0.336, 7.977, 10.391], [-0.117, 4.861, 10.411], [-1.626, 2.993, 10.441], [1.659, 6.581, 10.471], [-1.63, 10.027, 12.148], [-4.548, 6.05, 12.15], [-1.946, 7.497, 12.225], [-4.29, 8.564, 12.229], [-2.149, 4.891, 12.261], [-3.969, 11.165, 12.406], [-0.021, 3.504, 12.48], [0.269, 6.078, 12.502], [-0.427, 0.998, 12.519], [0.595, 8.622, 12.518], [-3.254, 6.737, 14.36], [-3.588, 4.211, 14.377], [-2.922, 9.313, 14.387], [-2.576, 11.847, 14.41], [-0.722, 8.064, 14.481], [-5.463, 7.989, 14.479], [-1.018, 5.484, 14.512], [1.229, 4.144, 14.542], [-1.323, 2.928, 14.554], [1.55, 6.72, 14.593], [-1.649, 9.955, 16.59], [-1.981, 7.395, 16.603], [-2.304, 4.832, 16.615], [0.583, 8.678, 16.65], [-3.868, 11.22, 16.634], [-4.186, 8.656, 16.61], [-4.517, 6.097, 16.581], [0.264, 6.105, 16.666], [-0.039, 3.535, 16.661], [-0.347, 0.969, 16.653], [-2.918, 9.306, 18.772], [-3.237, 6.742, 18.771], [-3.569, 4.188, 18.776], [-0.688, 8.036, 18.785], [1.25, 4.174, 18.784], [-5.476, 8.016, 18.776], [-2.593, 11.866, 18.774], [-1.005, 5.468, 18.788], [-1.325, 2.903, 18.787], [1.565, 6.743, 18.787], [-4.182, 8.662, 20.93], [-4.514, 6.104, 20.944], [-1.639, 9.96, 20.951], [-1.953, 7.378, 20.952], [-0.027, 3.54, 20.919], [-0.358, 0.973, 20.916], [-3.875, 11.231, 20.934], [-2.282, 4.822, 20.949], [0.59, 8.672, 20.936], [0.284, 6.102, 20.937]]}, "structure_relaxed_in_r2scan": {"lattice_angstrom": [[3.205, 6.409, 0.0], [-6.409, 6.409, 0.0], [-1.801, 0.66, 37.378]], "species": ["V", "V", "V", "V", "V", "V", "V", "V", "V", "V", "V", "V", "V", "V", "V", "V", "V", "V", "V", "V", "P", "P", "V", "V", "P", "P", "P", "P", "B", "B", "B", "B", "B", "B", "P", "P", "P", "P", "P", "P", "B", "B", "B", "B", "B", "B", "P", "P", "P", "P", "P", "P", "B", "B", "B", "B", "B", "B", "P", "P", "P", "P", "P", "P", "B", "B", "B", "B", "B", "B", "P", "P", "P", "P", "P", "P", "B", "B", "B", "B", "B", "B", "P", "P", "P", "P", "P", "P", "B", "B", "B", "B", "B", "B", "P", "P", "P", "P", "P", "P", "B", "B", "B", "B", "B", "B", "P", "P", "P", "P", "P", "P", "B", "B", "B", "B", "B", "B", "P", "P", "P", "P", "P", "P", "B", "B", "B", "B", "B", "B", "P", "P", "P", "P", "P", "P", "V", "V", "V", "V", "V", "V", "V", "V", "V", "V", "V", "V", "V", "V", "V", "V", "V", "V", "V", "V", "V", "V", "V", "V", "V", "V", "V", "V", "V", "V", "V", "V", "V", "V", "V", "V", "V", "V", "V", "V", "V", "V", "V", "V", "V", "V", "V", "V", "V", "V", "V", "V"], "cartesian_positions_angstrom": [[-3.651, 7.372, -14.503], [0.439, 2.233, -14.501], [-3.064, 12.494, -14.459], [-3.352, 9.933, -14.456], [-4.003, 4.827, -14.41], [0.798, 4.786, -14.402], [1.106, 7.363, -14.407], [-1.11, 8.669, -14.408], [-1.433, 6.067, -14.4], [-1.774, 3.554, -14.398], [-4.67, 9.221, -12.49], [-4.94, 6.804, -12.491], [-0.058, 6.658, -12.31], [0.056, 9.367, -12.306], [-0.993, 1.602, -12.275], [-2.212, 8.016, -12.277], [-2.703, 5.464, -12.241], [-0.5, 4.15, -12.242], [2.051, 5.313, -12.211], [-2.053, 10.715, -12.216], [-1.579, 6.414, -10.348], [-1.626, 3.202, -10.35], [-3.508, 7.972, -10.34], [0.305, 1.643, -10.336], [1.58, 6.536, -10.269], [-1.58, 9.492, -10.269], [-4.869, 6.003, -10.29], [1.669, 3.613, -10.29], [0.016, 9.554, -9.122], [-0.015, 6.472, -9.122], [-3.216, 6.276, -9.104], [0.014, 3.338, -9.104], [-3.218, 12.777, -9.032], [-3.189, 9.658, -9.032], [0.0, 8.013, -7.953], [-3.191, 4.748, -7.96], [-0.013, 4.867, -7.961], [-3.242, 7.994, -7.907], [0.038, 1.622, -7.905], [-3.204, 11.217, -7.905], [-1.602, 8.009, -6.82], [1.603, 8.015, -6.819], [-1.602, 4.808, -6.813], [1.589, 4.806, -6.804], [-4.793, 4.809, -6.803], [-4.806, 8.012, -6.767], [-1.598, 3.207, -5.675], [-1.606, 6.408, -5.675], [-1.605, 9.612, -5.674], [-4.8, 6.402, -5.655], [1.597, 3.212, -5.656], [1.605, 6.412, -5.674], [3.205, 6.405, -4.533], [-0.003, 3.204, -4.53], [-0.0, 6.41, -4.539], [0.001, 9.613, -4.539], [-3.2, 6.41, -4.529], [-3.205, 9.618, -4.533], [0.0, 1.602, -3.399], [0.0, 4.807, -3.399], [0.0, 8.012, -3.399], [-3.205, 4.807, -3.399], [-3.205, 8.012, -3.399], [-3.205, 11.216, -3.399], [-1.602, 11.216, -2.266], [-4.807, 8.012, -2.266], [1.602, 4.807, -2.266], [1.602, 8.012, -2.266], [-1.602, 4.807, -2.266], [-1.602, 8.012, -2.266], [-4.807, 6.409, -1.133], [1.602, 3.205, -1.133], [1.602, 6.409, -1.133], [-1.602, 3.205, -1.133], [-1.602, 6.409, -1.133], [-1.602, 9.614, -1.133], [0.0, 9.614, 0.0], [-3.205, 6.409, 0.0], [-3.205, 9.614, 0.0], [3.205, 6.409, 0.0], [0.0, 3.205, 0.0], [0.0, 6.409, 0.0], [-3.205, 4.807, 1.133], [-3.205, 8.012, 1.133], [-3.205, 11.216, 1.133], [0.0, 1.602, 1.133], [0.0, 4.807, 1.133], [0.0, 8.012, 1.133], [1.602, 8.012, 2.266], [-1.602, 4.807, 2.266], [-1.602, 8.012, 2.266], [-1.602, 11.216, 2.266], [-4.807, 8.012, 2.266], [1.602, 4.807, 2.266], [-1.602, 3.205, 3.399], [-1.602, 6.409, 3.399], [-1.602, 9.614, 3.399], [-4.807, 6.409, 3.399], [1.602, 3.205, 3.399], [1.602, 6.409, 3.399], [3.203, 6.41, 4.534], [0.001, 3.206, 4.537], [-0.0, 6.402, 4.536], [0.002, 9.608, 4.534], [-3.204, 6.407, 4.535], [-3.207, 9.614, 4.533], [-0.001, 1.604, 5.668], [0.003, 4.804, 5.685], [-0.003, 8.001, 5.666], [-3.2, 4.8, 5.669], [-3.21, 8.013, 5.67], [-3.206, 11.216, 5.669], [-4.805, 4.801, 6.784], [-1.603, 7.996, 6.797], [-4.819, 8.023, 6.809], [1.601, 8.002, 6.806], [-1.6, 4.795, 6.825], [1.608, 4.81, 6.829], [-1.619, 9.604, 7.909], [-4.786, 6.404, 7.91], [-1.619, 6.394, 7.947], [-1.601, 3.17, 7.945], [1.613, 6.427, 7.958], [-4.792, 9.631, 7.969], [-3.224, 6.384, 9.066], [-3.183, 9.588, 9.067], [-0.104, 9.598, 9.091], [-6.287, 6.388, 9.094], [-0.07, 6.409, 9.103], [0.067, 3.228, 9.124], [-3.163, 7.973, 10.211], [-3.32, 4.823, 10.274], [-3.111, 11.136, 10.265], [0.384, 1.634, 10.384], [-0.314, 7.992, 10.364], [-0.175, 4.912, 10.434], [-1.596, 2.982, 10.423], [1.673, 6.598, 10.455], [-1.694, 10.087, 12.18], [-4.482, 6.06, 12.234], [-1.924, 7.541, 12.223], [-4.291, 8.562, 12.237], [-2.108, 4.871, 12.277], [-3.992, 11.197, 12.407], [-0.008, 3.49, 12.48], [0.247, 6.099, 12.524], [-0.421, 1.015, 12.526], [0.561, 8.622, 12.516], [-3.239, 6.759, 14.392], [-3.595, 4.229, 14.403], [-2.915, 9.333, 14.412], [-2.565, 11.874, 14.44], [-0.722, 8.07, 14.496], [-5.462, 7.997, 14.5], [-1.012, 5.481, 14.523], [1.224, 4.155, 14.558], [-1.348, 2.922, 14.586], [1.553, 6.74, 14.606], [-1.639, 9.973, 16.574], [-1.975, 7.42, 16.575], [-2.289, 4.849, 16.578], [0.584, 8.712, 16.641], [-3.864, 11.216, 16.618], [-4.192, 8.663, 16.587], [-4.509, 6.096, 16.538], [0.281, 6.128, 16.649], [-0.038, 3.536, 16.642], [-0.363, 0.959, 16.637], [-2.932, 9.31, 18.715], [-3.233, 6.753, 18.7], [-3.569, 4.206, 18.723], [-0.681, 8.051, 18.746], [1.242, 4.175, 18.74], [-5.49, 8.011, 18.704], [-2.598, 11.86, 18.714], [-0.993, 5.493, 18.733], [-1.324, 2.927, 18.716], [1.575, 6.747, 18.742], [-4.202, 8.654, 20.85], [-4.52, 6.11, 20.825], [-1.649, 9.977, 20.87], [-1.959, 7.38, 20.876], [-0.045, 3.55, 20.815], [-0.357, 0.971, 20.818], [-3.891, 11.227, 20.859], [-2.288, 4.833, 20.843], [0.597, 8.688, 20.861], [0.279, 6.115, 20.85]]}}], "notes_on_the_results": {"notes": ["in cells 1, 2 and 3 the two interfaces together are rich in the semiconductor's anions, as the search could choose among a face's endings and add atoms; a real contact with fewer to draw on could have another barrier", "in 1 of its 3 cells the two crystals have mixed, so the interface isn't abrupt: the barrier there is that of the mixed layer found, and not of the contact's own crystal and face, and the interface energy includes the heat of that reaction, as far as this thin cell and short search let it go", "the search could add or remove atoms at the chemical potentials given, as if from a reservoir, and the interface energy includes what that gained; had the two crystals been their only source, with pure elements left over, the same cells would give 0.97 J/m², or less if those elements reacted in turn"]}, "run_times": ["structure search with the learned potential PET-MAD, 4 runs (112 to 188 atoms): 634 to 1,004 s each on 16 vCPUs (AMD EPYC).", "r²SCAN relaxation in our DFT code, 3 runs (112 to 188 atoms): 109 to 309 s each on 16 vCPUs (AMD EPYC, Intel Xeon).", "r²SCAN single point in our DFT code (112 atoms): 473 s on 16 vCPUs (Intel Xeon).", "r²SCAN single point in our DFT code, 2 runs (187 to 188 atoms): 212 to 254 s each on 16 vCPUs (AMD EPYC)."]}